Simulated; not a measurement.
{"formula": "AgPb4O4Cl", "space_group": "P4/n", "property": "orbital make-up of the electronic states", "method": {"name": "r²SCAN+rVV10, with Löwdin's projections of the states", "program": "our DFT code", "known_error": "In our tests on 61 crystals, our DFT code and VASP agreed within 0.05 eV on a centre and 1 point on a share nine times in ten, but another choice of orbitals often changes a share by 10 to 60% of itself, and typically moves a centre by 0.1 eV, or by 0.3 for an early metal's d and 0.7 for a metal's p."}, "notes": ["Our DFT code projects the states on free atoms' orbitals, made orthogonal by Löwdin's method, and our own script averages over energy, so counts and shares are approximate.", "A shell's centre is the mean energy of the middle 80% of its filled states, over all its element's atoms, and its marks are the means around their 10% and 90% points. Its count includes its share of the bonds, so a formally empty shell has one too.", "What a shell has below the lowest energy that is counted, as in the 2s bands of N, O and F, is left out, so its count can be short.", "Energies are from the valence-band top, and states are counted down to −12 eV, or −17 for Pb 6s. A shell may have gaps between its marks, so its centre is a mean and needn't be a level. Weight in a distant band can pull a mark far out, and the centre too.", "The shares of the highest filled and the lowest empty state are means over any states that are degenerate with them. Those within 0.3 eV can differ, since a flatter band nearby can outweigh that state.", "The rest of the states lies in shells that aren't named, such as most elements' outer s, or in no orbital, as between the atoms. Most metals' empty p shells aren't projected on, so their neighbours' counts and shares take in part of that weight.", "These states are calculated without spin–orbit coupling, which would split Pb 6p.", "The remaining notes are on the crystal's structure and ground state.", "r²SCAN+rVV10 puts Cu's and Ag's filled d levels too high, so such a compound's gap is typically 0.8 to 1.5 eV too narrow, and can close.", "With spin–orbit coupling a gap in r²SCAN+rVV10 is usually too narrow, so it needn't be nearer the real one than the gap without."], "values": {"filled_shells": {"Ag 4d": {"electrons_per_atom": 9.9, "centre_eV": -2.07, "lower_mark_eV": -3.6, "upper_mark_eV": -0.7}, "Pb 6s": {"electrons_per_atom": 1.7, "centre_eV": -5.97, "lower_mark_eV": -8.0, "upper_mark_eV": -1.0}, "Pb 6p": {"electrons_per_atom": 1.2, "centre_eV": -2.63, "lower_mark_eV": -4.7, "upper_mark_eV": -0.7}, "O 2p": {"electrons_per_atom": 4.9, "centre_eV": -2.46, "lower_mark_eV": -5.7, "upper_mark_eV": -0.7}, "Cl 3p": {"electrons_per_atom": 5.5, "centre_eV": -2.72, "lower_mark_eV": -4.2, "upper_mark_eV": -0.9}}, "shares_within_0.3_eV_of_the_valence_band_top_percent": {"O 2p": 57, "Pb 6s": 19, "Pb 6p": 12, "Ag 4d": 9, "Cl 3p": 1, "the rest": 2}, "shares_within_0.3_eV_of_the_conduction_band_bottom_percent": {"Pb 6p": 73, "O 2p": 11, "Pb 6s": 2, "Cl 3p": 1, "Ag 4d": 1, "the rest": 13}, "shares_of_the_highest_filled_state_percent": {"O 2p": 60, "Pb 6s": 23, "Pb 6p": 12, "Ag 4d": 3, "the rest": 2}, "shares_of_the_lowest_empty_state_percent": {"Pb 6p": 77, "O 2p": 7, "Cl 3p": 1, "Pb 6s": 1, "Ag 4d": 1, "the rest": 14}}, "structure": {"origin_choice": 2, "cell": {"a": 8.156, "c": 6.251}, "sites": [["Ag", "2c", 0.25, 0.25, 0.0873], ["Pb", "8g", 0.063, 0.603, 0.2357], ["O", "8g", 0.0069, 0.8412, 0.081], ["Cl", "2c", 0.25, 0.25, 0.4943]], "relaxed_in": "r²SCAN+rVV10", "starting_structure": "a measured one from the Crystallography Open Database"}, "ground_state": {"method": "r²SCAN+rVV10", "program": "our DFT code", "energy_above_hull_meV_per_atom": 11, "magnetic_order": "none"}, "run_times": {"this_property": ["Our DFT code, r²SCAN+rVV10 single point with density of states (20 atoms, 36 k-points, 441-point k-mesh for the density of states): 29 s on 16 vCPUs (AMD EPYC)."]}}